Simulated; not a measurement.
{"formula": "LaFeCoAs2", "space_group": "I-4m2", "property": "plasma frequency and Fermi velocity", "method": {"name": "r²SCAN", "program": "The DFT code and BoltzTraP2 26.3.1", "known_error": "In our tests on 28 metals, its plasma frequencies missed the measured ones by 13% in the median and were mostly too high, most of all in the magnets Fe and FeSn, at 1.7 and 2.6 times the measured."}, "notes": ["BoltzTraP2 interpolated the bands from 492 irreducible k-points. The sums over the Fermi surface are at 300 K, without spin–orbit coupling, averaged over magnetic domains. The plasma frequency is Drude's, unscreened. All electrons are taken to have one mean free path λ, which isn't calculated. Correlations that make electrons heavier are left out.", "These are the figures of the magnetic order that is given, and can change much with that order.", "The remaining notes are on the crystal's structure and ground state.", "r²SCAN puts the magnetic metals Cr, Fe and Co too low in energy beside many of their compounds, so one that has been made can seem unstable, most of all where that element is among its competing phases.", "r²SCAN can give a metal moments that are too large, or that the real one lacks, and can choose the wrong order."], "structure": {"cell": {"a": 3.971, "c": 11.608}, "sites": [["La", "2a", 0, 0, 0], ["Fe", "2c", 0, 0.5, 0.25], ["Co", "2d", 0, 0.5, 0.75], ["As", "4e", 0, 0, 0.3609]], "relaxed_in": "r²SCAN", "starting_structure": "a calculated one from the Alexandria database"}, "values": {"plasma_frequency_eV": 2.43, "rms_fermi_velocity_1e5_m_per_s": 2.97, "resistivity_times_mean_free_path_1e-16_ohm_m2": 26.5, "lowest_plasma_frequency_eV": 2.19, "highest_plasma_frequency_eV": 2.84, "resistivity_times_mean_free_path_along_best_axis_1e-16_ohm_m2": 21.1, "resistivity_times_mean_free_path_along_worst_axis_1e-16_ohm_m2": 30.4}, "ground_state": {"method": "r²SCAN", "program": "dft", "energy_above_hull_meV_per_atom": 170, "magnetic_order": "antiferromagnetic"}, "notes_on_the_results": {"notes": ["The plasma frequency is 2.19 eV in the ab plane and 2.84 along c, with a root mean square of 2.43. On their own k-mesh, these sums have 0.47 states per eV and atom at the Fermi level.", "The resistivity times λ is 30.4 × 10⁻¹⁶ Ω m² in the ab plane and 21.1 along c, with a harmonic mean of 26.5."]}, "run_times": {"this_property": ["r²SCAN single point with band energies, 5 runs (10 atoms, 576 k-points, spin-polarised): from 27 s (bands at 83 k-points) to 77 s (bands at 320 k-points) on 16 vCPUs, summing to 4.5 min.", "BoltzTraP2, band interpolation and Boltzmann transport, 3 runs (10 atoms, 10 bands): from 4 s (195 irreducible k-points) to 5 s (492 irreducible k-points) on 4 vCPUs (AMD EPYC), summing to 14 s.", "Together these used 74 vCPU-minutes."]}}